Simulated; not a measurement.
{"formula": "AgMnS2", "space_group": "P6_3/mmc", "property": "orbital make-up of the electronic states", "method": {"name": "r²SCAN, with Löwdin's projections of the states", "program": "our DFT code", "known_error": "In our tests on 61 crystals, our DFT code and VASP agreed within 0.05 eV on a centre and 1 point on a share nine times in ten, but another choice of orbitals often changes a share by 10 to 60% of itself, and typically moves a centre by 0.1 eV, or by 0.3 for an early metal's d and 0.7 for a metal's p."}, "notes": ["Our DFT code projects the states on free atoms' orbitals, made orthogonal by Löwdin's method, and our own script averages over energy, so counts and shares are approximate.", "A shell's centre is the mean energy of the middle 80% of its filled states, over all its element's atoms, and its marks are the means around their 10% and 90% points. Its count includes its share of the bonds, so a formally empty shell has one too.", "Energies are from the Fermi level, and states are counted down to −12 eV, or −17 for S 3p. A shell may have gaps between its marks, so its centre is a mean and needn't be a level. Weight in a distant band can pull a mark far out, and the centre too.", "Densities of states are of both spins, and are converged to about 5%, except beside narrow peaks and in dips. Those at the Fermi level are averaged over about 0.1 eV, so beside a steep edge they take in its tail.", "The rest of the states lies in shells that aren't named, such as most elements' outer s, or in no orbital, as between the atoms. Most metals' empty p shells aren't projected on, so their neighbours' counts and shares take in part of that weight.", "The remaining notes are on the crystal's structure and ground state.", "Without a U, r²SCAN can turn an insulating sulfide or selenide with moments into a metal, as r²SCAN did GaV₄S₈ in our tests, though most such metals had no gap in HSE06 either.", "r²SCAN can give a metal moments that are too large, or that the real one lacks, and can choose the wrong order."], "caution": "The crystal's structure or ground state is in some doubt; see the notes after the results.", "values": {"filled_shells": {"Ag 4d": {"electrons_per_atom": 9.7, "centre_eV": -4.21, "lower_mark_eV": -5.5, "upper_mark_eV": -3.0}, "Mn 3d": {"electrons_per_atom": 5.2, "centre_eV": -3.59, "lower_mark_eV": -5.2, "upper_mark_eV": -1.6}, "S 3p": {"electrons_per_atom": 4.8, "centre_eV": -3.67, "lower_mark_eV": -6.0, "upper_mark_eV": -1.4}}, "states_at_the_fermi_level_per_eV_per_atom": 0.5, "mean_states_per_eV_per_atom_in_ranges_from_the_fermi_level": {"−1.5 to 0 eV": 0.24, "−0.3 to 0 eV": 0.44, "0 to 0.3 eV": 0.31, "0 to 1.5 eV": 0.32}, "shares_at_the_fermi_level_percent": {"S 3p": 52, "Mn 3d": 33, "Ag 4d": 3, "the rest": 11}, "states_at_the_fermi_level_per_eV_per_atom_of_its_element": {"Ag 4d": 0.066, "Mn 3d": 0.67, "S 3p": 0.52}}, "structure": {"cell": {"a": 3.55, "c": 14.707}, "sites": [["Ag", "2c", "1/3", "2/3", 0.25], ["Mn", "2a", 0, 0, 0], ["S", "4f", "1/3", "2/3", 0.0895]], "relaxed_in": "r²SCAN", "starting_structure": "a calculated one from the Alexandria database"}, "ground_state": {"method": "r²SCAN", "program": "our DFT code", "energy_above_hull_meV_per_atom": 32, "magnetic_order": "antiferromagnetic", "kind_of_order_is_decided_in_this_method": false}, "notes_on_the_results": {"notes": ["Within 1.5 eV of the Fermi level the density of states, per eV and atom and averaged over about 0.1 eV, is highest (0.50) at the Fermi level. It stays above half of that from −0.53 to +0.18 eV. Within 1.5 eV of the Fermi level it is lowest (0.094) at −0.80 eV.", "The remaining notes are on the crystal's structure and ground state.", "The magnetic order is undecided, since the lowest states are too close to rank with confidence.", "The Mn ions lie on a symmetry axis and, by a rough count from the net moment, may have their d level partly filled, and no run started from a Jahn–Teller distortion that alternates from ion to ion. So r²SCAN could have missed a gap that needs such a distortion, or an order of the orbitals or charges."]}, "run_times": {"this_property": ["Our DFT code, r²SCAN single point with density of states (8 atoms, 432 k-points, 2,205-point k-mesh for the density of states, spin-polarised): 28 s on 16 vCPUs (AMD EPYC)."]}}